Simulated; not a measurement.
{"formula": "CuCl2", "space_group": "C2/m", "property": "relaxed structure and ground state", "method": {"name": "MS2", "program": "VASP 6.6.1", "in_general": "The crystal is relaxed with density functional theory in VASP, a plane-wave PAW code, using MS2, a meta-GGA functional, with spin. DFT starts from a learned potential's guess (PET-MAD or PET-OMat) where that lies near the starting structure, and from the starting structure too where the guess goes far. A few collinear magnetic orders are tried wherever a moment survives, and the relaxation keeps the starting symmetry unless such an order lowers it. All this is at 0 K, for perfectly ordered crystals, without zero-point energy, spin–orbit coupling, a Hubbard U or long-range dispersion forces. VASP gives the energies, forces and stresses, and our own optimiser moves the atoms and the cell, with the stress corrected for the finite cutoff. In our tests, runs on one structure settled in states up to 0.17 eV per atom apart, and volumes were up to 8% too small."}, "values": {"volume_Å3_per_atom": 23.75, "density_g_per_cm3": 3.13, "formation_energy_eV_per_atom": -0.627, "band_gap_eV": 1.63, "least_direct_gap_eV": 1.66, "magnetic_order": "antiferromagnetic", "net_spin_moment_μB_per_formula_unit": 0.0, "largest_atomic_spin_moment_μB": 0.62}, "structure": {"cell": {"a": 7.043, "b": 3.296, "c": 7.043, "beta": 119.36}, "sites": [["Cu", "2a", 0, 0, 0], ["Cl", "4i", 0.2793, 0, 0.7789]], "relaxed_in": "MS2", "starting_structure": "a measured one from the Crystallography Open Database", "before_relaxation": {"space_group": "C2/m", "cell": {"a": 6.904, "b": 3.299, "c": 6.635, "beta": 119.5}, "sites": [["Cu", "2a", 0, 0, 0], ["Cl", "4i", 0.2754, 0, 0.7706]]}}, "measured": ["Measured at an unlisted temperature: a = 6.904 Å, b = 3.299 Å, c = 6.635 Å and β = 119.50° (Burns and Hawthorne, American Mineralogist 78, 187, 1993; COD 9001506). The relaxed volume is 8.3% larger. In the measured cell, the relaxed fractional coordinates put every atom within 0.05 Å of its measured place."], "notes_on_the_results": {"notes": ["Relaxed CuCl₂: space group C2/m, 3 atoms in the primitive cell, 23.75 Å³ per atom, 3.13 g/cm³", "Neighbours: Cu has 6 Cl (4 at 2.28 and 2 at 3.05 Å) [CuCl₄ square]. Cl has 3 Cu (2 at 2.28 and 1 at 3.05 Å, the nearest two 93° apart). The shortest Cu–Cu distance is 3.30 Å.", "The strongest bonds, judged by their lengths, form chains, and the shortest contact between those is Cu–Cl at 3.05 Å.", "Formation energy: −0.627 eV per atom, from fcc Cu (space group Fm-3m) and Cl₂ molecules.", "Magnetism: antiferromagnetic, with no net moment. Spins are opposed in half of the Cu–Cu pairs at 3.30 Å and in 1/4 at 3.89 Å. The spins form (111) layers 2.4 Å apart, two up and two down. The moments within atomic spheres, whose radii are about 0.4 of each atom's shortest bond and so grow with it, are Cu ±0.62; Cl ±0.14 and 0.00 μB.", "This is the lowest state found from ten collinear starts. On the structure relaxed from parallel spins, rougher runs with fewer k-points give the states these energies in meV per Cu, by the share of Cu–Cu pairs that are opposed: this order (half at 3.30 Å, 1/4 at 3.88 Å and 3/4 at 6.35 Å), −7.7; half at 3.30 Å, 3/4 at 3.88 Å and 3/4 at 6.35 Å, −7.4; half at 3.30 Å, 1/4 at 3.88 Å and 1/4 at 6.35 Å, −7.1; none at 3.30 Å, all at 3.88 Å and none at 6.35 Å, −1.8; parallel, 0; all at 3.30 Å, half at 3.88 Å and half at 6.35 Å, +10.2. With each relaxed and with the full k-points, this state lies 7.3 meV per Cu below parallel spins. In the rougher runs, another order has nearly this one's energy, and a gap in MS2 that is about 0.3 eV narrower. The list leaves out further states, from −1.2 up.", "This order shifts atoms by up to 0.01 Å, which is averaged out in the structure above. Before that averaging, Cu has 6 Cl (4 at 2.27 to 2.28 and 2 at 3.03 to 3.06 Å).", "Band gap (MS2): 1.63 eV, indirect. The least direct gap is 1.66 eV. That is in the zone of the magnetic cell, which is 4 times as large as the crystal's primitive cell and folds its bands."]}, "run_times": {"this_calculation": ["VASP, MS2 single point, 13 runs (light settings): from 33 s (3 atoms, 64 k-points) to 5.3 min (12 atoms, 16 k-points, spin-polarised) on 4 vCPUs, summing to 29 min.", "VASP, MS2 single point, 2 runs (12 atoms, 32 k-points, spin-polarised, light settings): 3.4 to 3.9 min each on 16 vCPUs (AMD EPYC).", "The learned potential PET-OMat, finite-difference Hessian to precondition DFT's relaxation, 5 runs: from 7 s (3 atoms) to 10 s (12 atoms) on 4 vCPUs (AMD EPYC), summing to 43 s.", "VASP, MS2 relaxation, 4 runs (spin-polarised): from 5.0 min (3 atoms, 81 k-points, 5 steps) to 11 min (6 atoms, 256 k-points, 4 steps) on 16 vCPUs, summing to 30 min.", "VASP, MS2 relaxation (12 atoms, 128 k-points, spin-polarised, 3 steps): 21 min on 32 vCPUs (AMD EPYC).", "VASP, MS2 single point with band energies (12 atoms, 128 k-points, bands at 170 k-points, spin-polarised): 20 min on 32 vCPUs (AMD EPYC).", "Together these used 34 vCPU-hours."]}}